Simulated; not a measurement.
{"formula": "TaVMn2Ir2Al2", "space_group": "P-4m2", "property": "orbital make-up of the electronic states", "method": {"name": "r²SCAN, with Löwdin's projections of the states", "program": "our DFT code", "known_error": "In our tests on 61 crystals, our DFT code and VASP agreed within 0.05 eV on a centre and 1 point on a share nine times in ten, but another choice of orbitals often changes a share by 10 to 60% of itself, and typically moves a centre by 0.1 eV, or by 0.3 for an early metal's d and 0.7 for a metal's p."}, "notes": ["Our DFT code projects the states on free atoms' orbitals, made orthogonal by Löwdin's method, and our own script averages over energy, so counts and shares are approximate.", "A shell's centre is the mean energy of the middle 80% of its filled states, over all its element's atoms, and its marks are the means around their 10% and 90% points. Its count includes its share of the bonds, so a formally empty shell has one too.", "Energies are from the Fermi level, and states are counted down to −12 eV, or −17 for Ta 5d, V 3d and Al 3p. A shell may have gaps between its marks, so its centre is a mean and needn't be a level. Weight in a distant band can pull a mark far out, and the centre too.", "Densities of states are of both spins, and are converged to about 5%, except beside narrow peaks and in dips. Those at the Fermi level are averaged over about 0.1 eV, so beside a steep edge they take in its tail.", "The rest of the states lies in shells that aren't named, such as most elements' outer s, or in no orbital, as between the atoms. Most metals' empty p shells aren't projected on, so their neighbours' counts and shares take in part of that weight.", "These states are calculated without spin–orbit coupling, which would split Ir 5d and Ta 5d."], "caution": "The crystal's structure or ground state is in some doubt; see the notes after the results.", "structure": {"cell": {"a": 4.228, "c": 5.99}, "sites": [["Ta", "1a", 0, 0, 0], ["V", "1c", 0.5, 0.5, 0.5], ["Mn", "2g", 0, 0.5, 0.2603], ["Ir", "2g", 0, 0.5, 0.7443], ["Al", "1b", 0.5, 0.5, 0], ["Al", "1d", 0, 0, 0.5]], "relaxed_in": "r²SCAN", "starting_structure": "a calculated one from the Open Quantum Materials Database"}, "values": {"filled_shells": {"Ta 5d": {"electrons_per_atom": 3.9, "centre_eV": -3.66, "lower_mark_eV": -6.4, "upper_mark_eV": -1.5}, "V 3d": {"electrons_per_atom": 3.8, "centre_eV": -2.68, "lower_mark_eV": -5.2, "upper_mark_eV": -1.1}, "Mn 3d": {"electrons_per_atom": 6.1, "centre_eV": -1.38, "lower_mark_eV": -3.9, "upper_mark_eV": -0.6}, "Ir 5d": {"electrons_per_atom": 8.0, "centre_eV": -4.1, "lower_mark_eV": -5.8, "upper_mark_eV": -1.8}, "Al 3p": {"electrons_per_atom": 2.5, "centre_eV": -4.05, "lower_mark_eV": -6.9, "upper_mark_eV": -1.5}}, "states_at_the_fermi_level_per_eV_per_atom": 0.043, "mean_states_per_eV_per_atom_in_ranges_from_the_fermi_level": {"−1.5 to 0 eV": 1.0, "−0.3 to 0 eV": 0.1, "0 to 0.3 eV": 0.036, "0 to 1.5 eV": 0.83}, "shares_at_the_fermi_level_percent": {"Mn 3d": 44, "V 3d": 27, "Ir 5d": 13, "Ta 5d": 8, "Al 3p": 2, "the rest": 6}, "states_at_the_fermi_level_per_eV_per_atom_of_its_element": {"Ta 5d": 0.029, "V 3d": 0.092, "Mn 3d": 0.074, "Ir 5d": 0.023, "Al 3p": 0.003}}, "ground_state": {"method": "r²SCAN", "program": "our DFT code", "energy_above_hull_meV_per_atom": 46, "magnetic_order": "none"}, "notes_on_the_results": {"notes": ["Within 1.5 eV of the Fermi level the density of states, per eV and atom and averaged over about 0.1 eV, is highest (2.16) at +1.15 eV. Within 1.5 eV of the Fermi level it is lowest (0.029) at +0.05 eV.", "The remaining notes are on the crystal's structure and ground state.", "The ground state's bands, in r²SCAN, touch or overlap only slightly, and that functional can close a real gap."]}, "run_times": {"this_property": ["Our DFT code, r²SCAN single point with density of states (8 atoms, 486 k-points, 2,816-point k-mesh for the density of states): 25 s on 16 vCPUs (AMD EPYC)."]}}